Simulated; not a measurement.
{"material": "amorphous SiO₂/largely crystalline HfO₂ with an oxide layer of 50% Al and 50% Ta", "family": "dipole layers between amorphous silica and largely crystalline hafnia", "design": {"dopant": "Ta", "codopant": "Al", "share": 50}, "added_cations_1e14_per_cm2": {"Al": 3.63, "Ta": 3.63}, "method": "Learned potentials made this structure. NEP89 quenched the two films, and PET-MAD relaxed them, and then, with every mass set to 25 u, melted the middle of the stack at 5000 K, held it at 3200 K for 4.5 ps, cooled it to 1400 K in 9 ps and then to 100 K, and relaxed it. r²SCAN at 500 eV (PAW, Γ point, dipole correction) then relaxed it for up to 12 steps, towards 0.12 eV/Å. Atoms tagged 0 stayed where the potentials put them, and those tagged 2 moved as one body. The undoped stacks' and crystalline oxides' values were calculated beforehand in the DFT code, with the same PAW files. A threshold shift is the vacuum step of a blank, which is the same stack with a layer of HfO₂, less this stack's.", "check_against_measurements": "This method missed its check: for six elements, differences between mean shifts were 0.32 V off, where 0.25 was allowed and predicting no change gives 0.44. That supports a large change's direction, and not its size. The other quantities are unchecked. Measured with Al alone, in other stacks: +40 mV for each 10¹⁴/cm² (Suarez-Segovia et al., IEEE Electron Device Letters), and +0.12 V for 0.56 nm of its oxide (Zheng et al., IEEE Transactions on Electron Devices, 2022).", "limits": "There is no silicon channel, gate metal or fixed charge, and the layer was put at the interface by hand. The potentials have no explicit long-range electrostatics. PET-MAD's energies favour large dipoles more than r²SCAN's do, so it probably exaggerates differences between layers. The slab's free faces can set its gap. The melt's height is fixed by an assumed volume for each oxide, which the added thickness mostly repeats.", "note": "This is one small glass. Its step scatters from glass to glass by 0.6 to 1.2 V, depending on the layer, so only the mean of many is a prediction. A state's shares are as the DFT code divides it among the atoms, and another division would give other shares.", "zero_of_the_shifts": "The blank only adds HfO₂ to HfO₂, which should shift nothing, yet its vacuum step lies 0.26 ± 0.05 V from that of the stack with no layer, for an unknown cause. So the zero of these shifts is unsure by about that much, and those from the blank were mostly more negative than the measured ones.", "threshold_shift_of_all_cells_V": {"mean": 0.101, "standard_error": 0.066, "cells": 125, "mean_from_the_stack_with_no_layer": 0.368}, "r2SCAN": {"vacuum_step_hafnia_less_silica_eV": -1.552, "slab_gap_eV": 3.435, "highest_filled_state_shares": {"Si": 0.0, "O": 0.95, "Hf": 0.05, "Ta": 0.0, "Al": 0.0}, "lowest_empty_state_shares": {"Si": 0.0, "O": 0.4, "Hf": 0.6, "Ta": 0.0, "Al": 0.0}, "threshold_shift_V": 0.391, "largest_force_left_eV_per_angstrom": 0.566, "dopants": {"Al": {"effective_coordination_number": 3.91, "oxygen_bond_angstrom": 1.775, "share_of_its_oxygens_on_Si": 0.2, "share_of_its_oxygens_on_Hf": 0.73}, "Ta": {"effective_coordination_number": 4.97, "oxygen_bond_angstrom": 1.937, "share_of_its_oxygens_on_Si": 0.33, "share_of_its_oxygens_on_Hf": 0.44}}, "Si_O_Si_bridges": 44, "oxygens_on_one_Si": 8, "O_O_bonds": 0}, "structure_from_the_learned_potentials": {"cell_angstrom": [10.5, 10.5, 29.0], "elements": "Si Si O O Si O Si O Si Si O O O O O O Si O O Si O O Si O O O O O Si O O O O Si O O Si Si O O Si O Si Si O O Si Si O O O O O O Si O O O O O O O Si O O Si O Si Si O O Si O O O O O O Hf O Hf O O O Hf O O O O O O O Hf O O Hf O O O Hf O Hf Hf Hf Hf O Hf O Hf Hf O Hf O O O O O Hf O O Hf Hf O O Hf Hf O O O O O O O O O Hf Hf O O O Hf O Hf Hf Ta Al O O O O O Ta O O O Al O Ta O Ta Al O O O O Al O O", "tags": "010100001110000111011110010011111110011000011100010101100011100111101110222111122111211111221222111121221221211221212112212121111211122211211112111111111111111111111111", "positions_angstrom": [[4.026, 0.804, 5.98], [6.755, 6.852, 12.972], [7.85, 9.579, 5.134], [8.04, 6.724, 9.56], [6.425, 9.243, 5.891], [7.815, 1.216, 8.348], [9.622, 6.257, 5.809], [5.628, 2.714, 8.627], [4.766, 7.55, 10.63], [3.046, 2.342, 10.667], [9.328, 5.429, 11.275], [0.784, 2.546, 5.289], [5.471, 4.987, 5.34], [0.204, 5.222, 5.108], [9.85, 6.064, 7.428], [5.704, 7.678, 9.326], [7.066, 2.317, 9.269], [1.55, 9.802, 9.262], [6.724, 6.075, 7.401], [6.6, 6.395, 8.946], [10.446, 4.178, 9.355], [3.728, 3.694, 10.08], [9.339, 3.992, 10.476], [9.876, 7.841, 5.462], [8.093, 5.905, 5.299], [3.663, 6.44, 10.265], [2.8, 4.302, 5.228], [1.184, 4.244, 7.302], [8.926, 6.99, 10.884], [6.716, 1.63, 10.67], [1.371, 6.307, 9.141], [4.044, 1.125, 11.029], [6.936, 5.394, 13.69], [4.775, 4.053, 8.917], [5.812, 5.119, 9.542], [3.598, 0.368, 7.513], [8.024, 10.09, 8.257], [2.101, 6.444, 10.588], [4.124, 8.996, 10.844], [4.524, 2.376, 5.824], [1.084, 0.961, 5.592], [5.212, 10.276, 5.507], [9.383, 9.387, 5.704], [9.314, 1.99, 12.759], [10.367, 8.905, 14.169], [2.193, 1.812, 9.366], [1.238, 4.073, 5.69], [2.177, 0.593, 8.302], [4.113, 4.438, 7.481], [2.4, 2.837, 12.077], [6.049, 7.687, 5.493], [5.544, 6.942, 11.918], [2.629, 0.649, 5.111], [7.841, 9.84, 9.942], [7.26, 0.237, 11.256], [6.734, 9.429, 7.494], [9.28, 9.691, 7.309], [1.032, 0.646, 7.18], [7.995, 3.601, 9.633], [1.717, 5.366, 11.706], [9.983, 8.161, 10.456], [10.432, 10.447, 5.01], [4.257, 4.004, 5.923], [8.883, 3.243, 13.682], [1.794, 6.183, 14.324], [0.886, 9.071, 10.586], [8.38, 0.704, 12.351], [0.467, 5.274, 8.322], [4.329, 10.252, 11.837], [8.092, 7.426, 12.217], [0.792, 10.115, 11.823], [6.55, 6.152, 5.806], [5.512, 9.754, 23.178], [7.977, 8.334, 21.835], [2.962, 9.877, 23.291], [2.235, 8.92, 15.172], [9.966, 6.008, 18.568], [0.26, 1.257, 21.267], [2.793, 4.773, 18.798], [10.485, 9.905, 23.334], [9.813, 1.33, 22.981], [7.356, 6.103, 19.727], [0.192, 8.004, 21.242], [0.334, 7.739, 16.665], [9.58, 4.668, 22.848], [8.981, 8.284, 18.647], [6.774, 10.377, 19.637], [5.861, 8.562, 17.887], [9.026, 6.116, 15.46], [0.104, 4.831, 21.167], [3.073, 6.535, 23.218], [8.001, 4.482, 21.664], [5.365, 4.174, 15.433], [0.577, 2.994, 23.127], [8.446, 6.36, 23.309], [6.733, 9.939, 21.608], [5.972, 10.152, 12.097], [0.91, 9.829, 19.684], [5.529, 4.846, 21.206], [7.773, 9.79, 18.01], [5.541, 1.278, 21.372], [4.344, 8.263, 19.198], [4.216, 8.217, 22.729], [1.906, 2.99, 21.602], [8.236, 2.528, 17.37], [2.729, 8.244, 21.315], [1.618, 9.94, 21.684], [2.635, 8.494, 17.826], [4.268, 1.03, 22.982], [0.38, 1.34, 19.086], [6.42, 7.898, 14.166], [9.638, 8.009, 22.886], [0.386, 6.42, 23.19], [5.431, 8.151, 21.018], [2.807, 4.782, 21.374], [6.555, 2.621, 18.874], [5.794, 1.721, 23.99], [4.956, 1.428, 19.33], [4.018, 10.129, 19.648], [8.664, 2.94, 23.69], [6.942, 6.309, 21.791], [9.079, 4.705, 19.715], [8.052, 0.85, 22.26], [1.548, 3.134, 19.56], [4.336, 4.918, 22.883], [5.816, 4.59, 18.989], [1.741, 6.472, 19.568], [1.638, 0.935, 17.688], [4.323, 6.124, 19.14], [3.492, 2.994, 23.052], [9.916, 2.531, 16.373], [7.324, 3.691, 15.767], [8.053, 8.444, 16.27], [5.565, 6.746, 23.165], [2.746, 1.126, 21.46], [1.7, 6.444, 21.62], [8.279, 6.579, 17.472], [4.355, 1.04, 17.406], [6.024, 4.273, 23.669], [4.162, 3.285, 19.543], [2.835, 10.293, 16.693], [4.909, 9.783, 15.69], [0.555, 7.961, 18.778], [6.854, 2.787, 22.75], [5.73, 7.985, 15.907], [5.496, 0.936, 16.04], [4.107, 7.096, 15.772], [5.109, 2.302, 15.084], [7.867, 4.556, 18.002], [6.436, 6.314, 16.633], [9.219, 0.61, 18.182], [2.334, 4.402, 13.25], [2.144, 5.537, 17.072], [1.311, 3.592, 14.53], [0.003, 1.266, 13.663], [8.284, 4.621, 14.594], [1.796, 0.837, 15.161], [1.335, 10.051, 13.698], [4.665, 4.316, 17.285], [2.152, 7.021, 15.884], [9.561, 7.895, 15.342], [1.81, 7.894, 11.2], [7.111, 0.843, 16.724], [3.217, 10.128, 13.024], [4.036, 4.611, 13.916], [0.558, 2.16, 15.142], [9.385, 2.858, 19.183], [9.777, 2.724, 11.378]]}, "structure_after_r2SCAN": {"cell_angstrom": [10.5, 10.5, 29.0], "elements": "Si Si O O Si O Si O Si Si O O O O O O Si O O Si O O Si O O O O O Si O O O O Si O O Si Si O O Si O Si Si O O Si Si O O O O O O Si O O O O O O O Si O O Si O Si Si O O Si O O O O O O Hf O Hf O O O Hf O O O O O O O Hf O O Hf O O O Hf O Hf Hf Hf Hf O Hf O Hf Hf O Hf O O O O O Hf O O Hf Hf O O Hf Hf O O O O O O O O O Hf Hf O O O Hf O Hf Hf Ta Al O O O O O Ta O O O Al O Ta O Ta Al O O O O Al O O", "tags": "010100001110000111011110010011111110011000011100010101100011100111101110222111122111211111221222111121221221211221212112212121111211122211211112111111111111111111111111", "positions_angstrom": [[4.026, 0.804, 5.98], [6.706, 6.746, 12.779], [7.85, 9.579, 5.134], [8.166, 6.572, 9.508], [6.425, 9.243, 5.891], [7.815, 1.216, 8.348], [9.622, 6.257, 5.809], [5.628, 2.714, 8.627], [4.804, 7.598, 10.494], [3.054, 2.349, 10.627], [9.353, 5.34, 11.328], [0.784, 2.546, 5.289], [5.471, 4.987, 5.34], [0.204, 5.222, 5.108], [9.85, 6.064, 7.428], [5.904, 7.685, 9.344], [7.076, 2.323, 9.258], [1.565, 9.782, 9.21], [6.724, 6.075, 7.401], [6.686, 6.344, 8.948], [10.507, 4.2, 9.385], [3.729, 3.714, 10.068], [9.37, 3.928, 10.448], [9.876, 7.841, 5.462], [8.093, 5.905, 5.299], [3.704, 6.539, 9.999], [2.8, 4.302, 5.228], [1.184, 4.244, 7.302], [8.993, 6.9, 10.846], [6.81, 1.64, 10.684], [1.369, 6.373, 9.044], [4.101, 1.18, 11.003], [6.929, 5.225, 13.387], [4.787, 4.062, 8.911], [5.837, 5.112, 9.551], [3.598, 0.368, 7.513], [8.024, 10.09, 8.257], [2.17, 6.507, 10.439], [4.216, 9.071, 10.662], [4.524, 2.376, 5.824], [1.084, 0.961, 5.592], [5.212, 10.276, 5.507], [9.383, 9.387, 5.704], [9.452, 1.914, 12.64], [10.472, 8.931, 13.944], [2.192, 1.811, 9.352], [1.238, 4.073, 5.69], [2.177, 0.593, 8.302], [4.113, 4.438, 7.481], [2.307, 2.811, 11.99], [6.049, 7.687, 5.493], [5.438, 6.929, 11.828], [2.629, 0.649, 5.111], [7.91, 9.829, 9.931], [7.337, 0.224, 11.237], [6.734, 9.429, 7.494], [9.28, 9.691, 7.309], [1.032, 0.646, 7.18], [8.025, 3.606, 9.583], [1.766, 5.398, 11.513], [10.04, 8.098, 10.488], [10.432, 10.447, 5.01], [4.257, 4.004, 5.923], [9.06, 3.248, 13.45], [1.866, 6.238, 14.111], [0.92, 9.075, 10.546], [8.462, 0.637, 12.353], [0.467, 5.274, 8.322], [4.411, 10.269, 11.725], [8.043, 7.364, 12.079], [0.868, 10.176, 11.722], [6.55, 6.152, 5.806], [5.47, 9.815, 22.868], [7.935, 8.396, 21.526], [2.92, 9.938, 22.981], [2.282, 8.961, 15.104], [10.052, 6.095, 18.472], [0.227, 1.32, 20.963], [2.701, 4.854, 18.63], [10.443, 9.966, 23.024], [9.771, 1.392, 22.672], [7.407, 6.049, 19.39], [0.153, 8.057, 20.922], [0.229, 7.636, 16.417], [9.538, 4.729, 22.539], [9.001, 8.344, 18.373], [6.76, 10.485, 19.327], [5.849, 8.595, 17.699], [9.063, 6.156, 15.036], [0.082, 4.869, 20.876], [3.031, 6.596, 22.909], [7.96, 4.544, 21.355], [5.596, 3.886, 14.666], [0.535, 3.055, 22.818], [8.404, 6.421, 22.999], [6.691, 10.0, 21.298], [6.034, 10.131, 12.039], [0.917, 9.909, 19.397], [5.428, 5.016, 20.959], [7.767, 9.801, 17.72], [5.499, 1.34, 21.063], [4.288, 8.272, 18.896], [4.174, 8.278, 22.42], [1.864, 3.051, 21.292], [8.335, 2.517, 17.052], [2.687, 8.305, 21.006], [1.576, 10.002, 21.375], [2.536, 8.444, 17.6], [4.226, 1.092, 22.672], [0.359, 1.41, 18.754], [6.442, 7.682, 14.049], [9.597, 8.071, 22.576], [0.344, 6.481, 22.88], [5.336, 8.299, 20.686], [2.765, 4.843, 21.065], [6.627, 2.765, 18.422], [5.752, 1.782, 23.68], [5.052, 1.582, 18.885], [3.964, 10.232, 18.857], [8.622, 3.001, 23.38], [6.9, 6.37, 21.482], [9.015, 4.721, 19.436], [8.01, 0.911, 21.95], [1.521, 3.198, 19.282], [4.294, 4.979, 22.574], [5.888, 4.784, 18.129], [1.818, 6.578, 19.312], [1.779, 1.031, 17.498], [4.378, 6.141, 18.614], [3.451, 3.056, 22.743], [10.174, 2.471, 16.332], [7.499, 3.629, 15.407], [8.085, 8.454, 15.979], [5.523, 6.808, 22.856], [2.704, 1.187, 21.151], [1.658, 6.506, 21.311], [8.559, 6.595, 17.133], [4.547, 1.256, 16.916], [5.983, 4.334, 23.36], [4.205, 3.428, 18.933], [3.013, 10.349, 16.66], [5.028, 9.697, 15.474], [0.543, 8.036, 18.55], [6.812, 2.849, 22.441], [5.761, 7.926, 15.769], [5.649, 0.852, 15.582], [4.133, 7.084, 15.678], [5.398, 2.007, 14.342], [8.183, 4.596, 17.533], [6.579, 6.367, 16.709], [9.232, 0.587, 17.917], [2.338, 4.446, 13.062], [2.166, 5.524, 16.849], [1.424, 3.636, 14.442], [0.141, 1.27, 13.594], [8.424, 4.633, 14.269], [2.034, 0.887, 15.004], [1.471, 10.092, 13.592], [5.007, 4.25, 16.449], [2.162, 7.047, 15.705], [9.562, 7.939, 14.999], [1.909, 7.933, 11.117], [7.225, 0.827, 16.366], [3.318, 10.054, 12.909], [4.108, 4.6, 13.458], [0.781, 2.166, 15.05], [9.332, 2.846, 18.959], [9.835, 2.568, 11.198]]}, "run_times": ["melt and quench of 2 cells with the learned potential PET-MAD, 64 runs (168 atoms): 2,241 to 5,120 s each on 4 vCPUs (AMD EPYC, Intel Xeon).", "r²SCAN relaxation, 128 runs (168 atoms): 85 to 1,260 s each on 16 vCPUs (AMD EPYC, Intel Xeon).", "HSE06 single point, 3 runs (168 atoms): 426 to 1,190 s each on 16 vCPUs (AMD EPYC, Intel Xeon)."]}